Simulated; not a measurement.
{"material": "Hf(0001) on Pd₂Si(11−21) (Fe₂P structure)", "family": "metal films on ceramics with which they would react", "design": {"metal": "Hf(0001)", "substrate": "Pd2Si(11-21)"}, "interface": "Hf(0001) on Pd₂Si(11−21) (Fe₂P structure)", "metal_structure": "hcp", "model": "A clean film on a clean face, at 0 K. It is strained to a common cell with at least six of its atoms to a layer, and never to a smaller one or a multiple of that, even where the two lattices match, so it usually meets the face at many different sites. The work of adhesion is the work to part them, or twice the metal's surface energy if that is less. The contact angle follows from it by the Young–Dupré equation.", "method": "r²SCAN+rVV10 with PAW at 450 eV, in the DFT code. The learned potential PET-MAD searched for the face's reconstruction and the film's placing, and DFT relaxed the lowest that it found, with the ceramic's lower half held and the film's outer layers rigid. There is no dipole correction. Each material's crystal and surface energy, and an insulator's band edges, were calculated once beforehand, and aren't among this design's timed runs.", "check_against_measurements": {"summary": "This method failed its check. On 45 pairs that would react, changes in the work of adhesion were 1.3 J/m² from those of liquid drops, mostly read at second hand, where 0.45 was allowed and predicting none gives 0.94. Under half of the large changes had the right sign. The drops' works were divided by 0.78, for temperature. A real drop lies on the products of its reaction, while this film lies on the unreacted crystal. The angle was not scored, and the height and any barrier are unchecked.", "properties": {}}, "work_of_adhesion_J_per_m2": 4.05, "work_to_part_J_per_m2": 4.05, "work_to_part_before_sides_relax_J_per_m2": 4.42, "work_to_part_by_PET_MAD_J_per_m2": 3.43, "contact_angle_degrees": 30, "metal_surface_energy_J_per_m2": 2.17, "ceramic_surface_energy_mean_of_both_faces_J_per_m2": 1.76, "first_layer_above_highest_ceramic_atom_angstrom": 2.09, "first_layer_to_nearest_ceramic_atom": {"Hf–Si": {"least_angstrom": 2.6, "mean_angstrom": 2.96}, "Hf–Pd": {"least_angstrom": 2.6, "mean_angstrom": 2.82}}, "in_the_top_angstrom_of_a_cell_of_the_bare_face": "3 Si and 6 Pd", "area_angstrom2": 106.2, "film_principal_strains": [0.0139, -0.0066], "angle_as_laid_between_film_shortest_in_plane_bond_and_face_shortest_repeat_degrees": 10.8, "k_mesh": [3, 2, 1], "crystals": ["Pd₂Si is indexed in P-62m, with a = 6.460 Å, c = 3.479 Å, as DFT relaxed it. It started from the Crystallography Open Database's entry 9017376, which PET-MAD relaxed first."], "structure_relaxed_by_PET_MAD": {"cell_angstrom": [[-6.143, -7.239, 0.0], [8.532, -7.239, 0.0], [0.0, 0.0, 28.842]], "elements": ["Si", "Si", "Pd", "Pd", "Pd", "Pd", "Pd", "Pd", "Pd", "Pd", "Pd", "Pd", "Pd", "Pd", "Si", "Si", "Si", "Si", "Si", "Si", "Pd", "Pd", "Pd", "Pd", "Pd", "Pd", "Pd", "Pd", "Pd", "Pd", "Pd", "Pd", "Si", "Si", "Si", "Si", "Si", "Si", "Pd", "Pd", "Pd", "Pd", "Pd", "Pd", "Pd", "Pd", "Pd", "Pd", "Pd", "Pd", "Si", "Si", "Si", "Si", "Si", "Si", "Pd", "Pd", "Pd", "Pd", "Pd", "Pd", "Pd", "Pd", "Pd", "Pd", "Pd", "Pd", "Si", "Si", "Si", "Si", "Hf", "Hf", "Hf", "Hf", "Hf", "Hf", "Hf", "Hf", "Hf", "Hf", "Hf", "Hf", "Hf", "Hf", "Hf", "Hf", "Hf", "Hf", "Hf", "Hf", "Hf", "Hf", "Hf", "Hf", "Hf", "Hf", "Hf", "Hf", "Hf", "Hf", "Hf", "Hf", "Hf", "Hf", "Hf", "Hf", "Hf", "Hf", "Hf", "Hf", "Hf", "Hf", "Hf", "Hf", "Hf", "Hf", "Hf", "Hf"], "positions_angstrom": [[-1.521, -1.811, 5.525], [-0.327, -9.05, 5.525], [-0.013, -0.024, 5.5], [1.182, -7.264, 5.5], [4.132, -12.404, 5.972], [2.937, -5.165, 5.972], [4.693, -9.538, 5.963], [-2.645, -9.538, 5.963], [-1.629, -4.176, 5.966], [-0.435, -11.416, 5.966], [-1.396, -6.992, 6.527], [5.941, -6.992, 6.527], [1.877, -9.752, 6.533], [0.682, -2.513, 6.533], [0.464, -5.203, 6.469], [1.658, -12.442, 6.469], [3.345, -7.63, 6.421], [-3.992, -7.63, 6.421], [-3.29, -3.886, 7.716], [4.047, -3.886, 7.716], [-1.73, -2.042, 7.933], [-0.535, -9.281, 7.933], [2.422, -14.372, 8.315], [1.227, -7.132, 8.315], [2.915, -11.584, 8.343], [1.72, -4.345, 8.343], [-3.389, -6.259, 8.31], [3.948, -6.259, 8.31], [-1.059, -4.653, 8.727], [0.136, -11.892, 8.727], [4.114, -9.042, 8.727], [-3.224, -9.042, 8.727], [6.058, -7.273, 8.978], [-1.279, -7.273, 8.978], [0.37, -2.446, 8.978], [1.565, -9.686, 8.978], [-4.965, -5.847, 10.192], [2.342, -5.889, 10.048], [-3.384, -3.991, 10.248], [3.928, -4.028, 10.159], [-1.629, -1.91, 10.833], [-0.429, -9.149, 10.825], [0.01, -6.337, 10.741], [7.404, -6.332, 10.755], [2.266, -8.255, 10.715], [1.067, -0.963, 10.735], [2.435, -11.045, 11.158], [1.122, -3.746, 11.071], [-2.762, -6.638, 11.136], [4.658, -6.746, 11.048], [4.402, -9.244, 11.434], [-2.902, -9.165, 11.286], [-1.305, -4.381, 11.447], [-0.073, -11.62, 11.332], [-0.539, -0.638, 12.653], [0.705, -7.814, 12.682], [-5.096, -6.07, 12.876], [2.35, -5.916, 12.404], [5.274, -11.062, 13.191], [4.135, -3.678, 12.865], [5.699, -8.32, 13.404], [-1.582, -8.191, 13.368], [-0.608, -2.912, 13.407], [0.645, -10.198, 13.339], [2.911, -8.422, 13.431], [-4.338, -8.827, 13.395], [-0.193, -5.664, 13.455], [0.63, -13.028, 13.452], [2.848, -11.074, 13.655], [1.752, -3.981, 13.57], [-2.803, -6.183, 13.637], [4.367, -6.122, 13.561], [2.07, -6.279, 15.498], [0.032, -8.713, 15.692], [3.164, -9.395, 15.852], [6.272, -9.969, 15.706], [-2.098, -11.16, 15.571], [1.101, -11.731, 15.797], [4.208, -12.369, 15.763], [7.294, -12.992, 15.869], [-0.942, -14.168, 15.91], [2.138, -14.806, 15.554], [5.285, -15.324, 15.769], [3.219, -17.803, 15.918], [0.306, -6.893, 18.192], [-1.795, -9.306, 18.172], [1.354, -9.928, 18.269], [4.533, -10.54, 18.263], [-3.797, -11.754, 18.216], [-0.7, -12.29, 18.268], [2.44, -12.983, 18.21], [5.622, -13.565, 18.323], [3.371, -7.5, 18.262], [0.463, -15.389, 18.236], [3.561, -15.912, 18.242], [7.642, -11.142, 18.308], [2.022, -6.33, 20.828], [-0.026, -8.743, 20.828], [3.131, -9.347, 20.828], [6.288, -9.95, 20.828], [-2.073, -11.157, 20.828], [1.084, -11.76, 20.828], [4.24, -12.363, 20.828], [7.397, -12.966, 20.828], [-0.964, -14.173, 20.828], [2.193, -14.776, 20.828], [5.35, -15.38, 20.828], [3.302, -17.793, 20.828], [0.287, -6.934, 23.342], [-1.76, -9.347, 23.342], [1.396, -9.95, 23.342], [4.553, -10.553, 23.342], [-3.808, -11.76, 23.342], [-0.651, -12.363, 23.342], [2.506, -12.966, 23.342], [5.662, -13.57, 23.342], [3.444, -7.537, 23.342], [0.458, -15.38, 23.342], [3.615, -15.983, 23.342], [7.71, -11.157, 23.342]]}, "structure_relaxed_by_DFT": {"cell_angstrom": [[-6.143, -7.239, 0.0], [8.532, -7.239, 0.0], [0.0, 0.0, 28.842]], "elements": ["Si", "Si", "Pd", "Pd", "Pd", "Pd", "Pd", "Pd", "Pd", "Pd", "Pd", "Pd", "Pd", "Pd", "Si", "Si", "Si", "Si", "Si", "Si", "Pd", "Pd", "Pd", "Pd", "Pd", "Pd", "Pd", "Pd", "Pd", "Pd", "Pd", "Pd", "Si", "Si", "Si", "Si", "Si", "Si", "Pd", "Pd", "Pd", "Pd", "Pd", "Pd", "Pd", "Pd", "Pd", "Pd", "Pd", "Pd", "Si", "Si", "Si", "Si", "Si", "Si", "Pd", "Pd", "Pd", "Pd", "Pd", "Pd", "Pd", "Pd", "Pd", "Pd", "Pd", "Pd", "Si", "Si", "Si", "Si", "Hf", "Hf", "Hf", "Hf", "Hf", "Hf", "Hf", "Hf", "Hf", "Hf", "Hf", "Hf", "Hf", "Hf", "Hf", "Hf", "Hf", "Hf", "Hf", "Hf", "Hf", "Hf", "Hf", "Hf", "Hf", "Hf", "Hf", "Hf", "Hf", "Hf", "Hf", "Hf", "Hf", "Hf", "Hf", "Hf", "Hf", "Hf", "Hf", "Hf", "Hf", "Hf", "Hf", "Hf", "Hf", "Hf", "Hf", "Hf"], "positions_angstrom": [[-1.521, -1.811, 5.525], [-0.327, -9.05, 5.525], [-0.013, -0.024, 5.5], [1.182, -7.264, 5.5], [4.132, -12.404, 5.972], [2.937, -5.165, 5.972], [4.693, -9.538, 5.963], [-2.645, -9.538, 5.963], [-1.629, -4.176, 5.966], [-0.435, -11.416, 5.966], [-1.396, -6.992, 6.527], [5.941, -6.992, 6.527], [1.877, -9.752, 6.533], [0.682, -2.513, 6.533], [0.464, -5.203, 6.469], [1.658, -12.442, 6.469], [3.345, -7.63, 6.421], [-3.992, -7.63, 6.421], [-3.29, -3.886, 7.716], [4.047, -3.886, 7.716], [-1.73, -2.042, 7.933], [-0.535, -9.281, 7.933], [2.422, -14.372, 8.315], [1.227, -7.132, 8.315], [2.915, -11.584, 8.343], [1.72, -4.345, 8.343], [-3.389, -6.259, 8.31], [3.948, -6.259, 8.31], [-1.059, -4.653, 8.727], [0.136, -11.892, 8.727], [4.114, -9.042, 8.727], [-3.224, -9.042, 8.727], [6.058, -7.273, 8.978], [-1.279, -7.273, 8.978], [0.37, -2.446, 8.978], [1.565, -9.686, 8.978], [-4.953, -5.838, 10.165], [2.338, -5.895, 10.022], [-3.369, -3.976, 10.231], [3.925, -4.03, 10.173], [-1.616, -1.894, 10.816], [-0.431, -9.14, 10.835], [0.023, -6.336, 10.741], [7.418, -6.31, 10.732], [2.267, -8.245, 10.716], [1.082, -0.946, 10.712], [2.443, -11.028, 11.122], [1.089, -3.734, 11.032], [-2.75, -6.633, 11.104], [4.675, -6.78, 11.008], [4.421, -9.224, 11.376], [-2.89, -9.151, 11.252], [-1.281, -4.365, 11.38], [-0.046, -11.587, 11.273], [-0.53, -0.622, 12.594], [0.762, -7.749, 12.678], [-5.101, -6.036, 12.812], [2.407, -5.84, 12.364], [5.304, -11.07, 13.181], [4.221, -3.632, 12.878], [5.736, -8.315, 13.362], [-1.542, -8.137, 13.318], [-0.593, -2.879, 13.37], [0.72, -10.147, 13.298], [2.97, -8.384, 13.407], [-4.328, -8.772, 13.34], [-0.174, -5.612, 13.431], [0.628, -12.998, 13.384], [2.896, -11.047, 13.573], [1.768, -3.913, 13.488], [-2.821, -6.183, 13.559], [4.406, -6.138, 13.499], [2.055, -6.275, 15.395], [0.017, -8.72, 15.618], [3.126, -9.412, 15.785], [6.247, -9.982, 15.616], [-2.089, -11.162, 15.536], [1.076, -11.745, 15.691], [4.172, -12.4, 15.676], [7.253, -12.978, 15.784], [-0.971, -14.196, 15.848], [2.127, -14.832, 15.494], [5.288, -15.344, 15.68], [3.21, -17.829, 15.837], [0.294, -6.881, 18.052], [-1.82, -9.325, 18.043], [1.338, -9.945, 18.144], [4.514, -10.553, 18.132], [-3.787, -11.786, 18.099], [-0.72, -12.273, 18.131], [2.405, -13.005, 18.075], [5.589, -13.569, 18.195], [3.326, -7.506, 18.12], [0.466, -15.417, 18.101], [3.527, -15.911, 18.108], [7.605, -11.155, 18.185], [2.009, -6.345, 20.706], [-0.038, -8.758, 20.706], [3.118, -9.362, 20.706], [6.275, -9.965, 20.706], [-2.086, -11.172, 20.706], [1.071, -11.775, 20.706], [4.228, -12.378, 20.706], [7.384, -12.982, 20.706], [-0.977, -14.188, 20.706], [2.18, -14.791, 20.706], [5.337, -15.395, 20.706], [3.289, -17.808, 20.706], [0.274, -6.949, 23.22], [-1.773, -9.362, 23.22], [1.384, -9.965, 23.22], [4.54, -10.568, 23.22], [-3.821, -11.775, 23.22], [-0.664, -12.378, 23.22], [2.493, -12.982, 23.22], [5.65, -13.585, 23.22], [3.431, -7.552, 23.22], [0.445, -15.395, 23.22], [3.602, -15.998, 23.22], [7.697, -11.172, 23.22]]}, "notes_on_the_results": {"warnings": ["The ceramic itself would cleave for less than the work of adhesion, at 3.51 J/m².", "By PET-MAD's energies of known phases, these two would react, by 0.47 eV an atom. This is their contact before any new phase has grown."]}, "run_times": ["search of a film's placings with PET-MAD (120 atoms): 58 s on 16 vCPUs (AMD EPYC).", "r²SCAN+rVV10 relaxation of a slab, 5 runs (48 to 120 atoms): 62 to 524 s each on 16 vCPUs (AMD EPYC)."]}